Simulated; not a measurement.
{"formula": "YHfRu2", "space_group": "P4/mmm", "property": "electric field gradients and quadrupole couplings", "method": {"name": "r²SCAN", "program": "dft", "known_error": "In our tests on 74 crystals, 83 quadrupole couplings of various elements lay typically 10% from the measured ones, and within 25% four times in five, though small ones can be far off."}, "notes": ["The gradients are for atoms at rest. Vzz is the tensor's principal value of largest size. A coupling is the size of eQVzz/h, for the isotope's tabulated quadrupole moment Q (Stone, IAEA, INDC(NDS)-0833, 2021).", "Spin–orbit coupling is left out, which can move the gradients at and beside Hf. In our tests it moved some heavy elements' by next to nothing, and Bi's in Bi₂Se₃ by over half."], "caution": "Some of these results are doubtful; see the notes after them.", "values": {"sites": {"Y": {"Vzz_1e21_V_per_m2": -3.24, "asymmetry": 0.0}, "Hf": {"Vzz_1e21_V_per_m2": 5.38, "asymmetry": 0.0, "Vzz_axis": "along c", "isotope": "177Hf", "quadrupole_coupling_size_MHz": 438, "highest_NQR_line_MHz": 93.9}, "Ru": {"Vzz_1e21_V_per_m2": 1.04, "asymmetry": 0.0, "isotope": "101Ru", "quadrupole_coupling_size_MHz": 11.5, "highest_NQR_line_MHz": 3.46}}}, "structure": {"cell": {"a": 3.288, "c": 6.701}, "sites": [["Y", "1a", 0, 0, 0], ["Hf", "1b", 0, 0, 0.5], ["Ru", "2h", 0.5, 0.5, 0.2706]], "relaxed_in": "r²SCAN", "starting_structure": "a calculated one from the Alexandria database"}, "ground_state": {"method": "r²SCAN", "program": "dft", "energy_above_hull_meV_per_atom": 6, "magnetic_order": "none"}, "notes_on_the_results": {"notes": ["At Y and Ru, a coarser mesh of k-points may change the gradient by up to a quarter, or by 0.04 × 10²¹ V/m² where it is small.", "The remaining notes are on the crystal's structure and ground state.", "Learned potentials relaxed some other structures of this formula and put them higher, and DFT didn't calculate them, so one may still be lower."]}, "run_times": {"this_property": ["r²SCAN single point with electric field gradients (4 atoms, 13,750 k-points): 18 s on 16 vCPUs (AMD EPYC).", "r²SCAN single point with electric field gradients (4 atoms, 5,408 k-points): 28 s on 4 vCPUs (AMD EPYC).", "Together these used 6.7 vCPU-minutes."]}}